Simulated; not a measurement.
{"material": "amorphous B₀.₈Y₀.₂O₁.₅ on GaN", "family": "amorphous insulators on GaN and silicon carbide", "design": {"channel": "GaN", "host": "B", "guest": "Y", "share": 0.2, "nitrogen": 0}, "what": "one periodic stack of amorphous B₀.₈Y₀.₂O₁.₅ and GaN(0001), with two interfaces", "formula": "Ga120Y10B40H18N120O84", "method": "Quenched from the melt with the learned potential PET-MAD, and partly relaxed in r²SCAN with the channel's inner planes held. The barriers use this stack's line-up, HSE06 edges for the channel, and dielectric-dependent PBE0 edges for the vibrating glass. The channel is two mirrored halves, whose backs are capped with hydrogen and face each other across a gap.", "check_against_measurements": {"summary": "Barriers for holes were compared with 18 photoemission values from three groups, mostly of simple oxides on GaN. A change of insulator within one group's values was 0.63 eV off, against 1.03 eV for predicting no change, but among the metal oxides alone it was hardly better than predicting no change. Barriers for electrons failed the same check (1.6 eV off, no better than no change), and oxynitrides, the interface's own dipole and the other properties are unchecked.", "properties": {"barrier for holes": {"bar": "missed, with an error in a change of 0.63 eV, where 0.5 was allowed and predicting no change gives 1.03", "least_change_taken_as_resolved": "0.65 eV"}}, "failed": {"barrier for electrons": "an error in a change of 1.63 eV, against a bar of 0.50 and 1.60 for predicting no change"}}, "known_limit": "Against 12 measured cases on GaN and SiC, ten of this method's conduction edges were within about 0.8 eV, as often high as low. MgO's was about 3 eV too low, and that of an oxide of Al and Ti 1.5 eV too high. So a change in the barrier for electrons between insulators was no better than predicting none.", "caveats": ["By our own rule, a cell is partly crystallised if its cations' strongest Bragg peak is over half a perfect crystal's. Glassy ones have 0.15 to 0.4 of it, and some lie between.", "The hybrid's gaps of these glasses can miss those of real films by about 2 eV either way. Silica's is 9.9 eV against a measured 8.9 (Afanas'ev and Stesmans, 2000), and MgO's barriers on GaN are 2.3 eV for holes and 0.1 for electrons, against a measured 1.2 and 2.8 (Supardan and colleagues, 2019)."], "quench_ps": 13.8, "partly_crystallised": false, "strongest_bragg_peak_of_the_cations": 0.156, "barriers_ev": {"electrons": 3.989, "holes": 1.29}, "r2scan_gap_at_one_k_point_ev": 1.921, "largest_force_left_ev_angstrom": 0.35, "structure_from_learned_potential": {"lattice_angstrom": [[9.567, 5.524, 0.0], [-9.567, 5.524, 0.0], [0.0, 0.0, 48.482]], "sites_fractional": [["Ga", 0.9994, 0.5002, 0.5775], ["Ga", 0.1713, 0.8377, 0.5769], ["Ga", 0.0026, 0.9932, 0.5743], ["Ga", 0.1713, 0.3345, 0.5797], ["Ga", 0.3305, 0.6627, 0.579], ["Ga", 0.3424, 0.1675, 0.577], ["Ga", 0.5073, 0.5089, 0.577], ["Ga", 0.6747, 0.8344, 0.5797], ["Ga", 0.5022, 0.9979, 0.5816], ["Ga", 0.6648, 0.3319, 0.5797], ["Ga", 0.8302, 0.6627, 0.5785], ["Ga", 0.8362, 0.1692, 0.5796], ["N", 0.1695, 0.669, 0.5657], ["N", 0.3384, 0.9998, 0.5643], ["N", 0.1702, 0.1656, 0.5666], ["N", 0.3352, 0.5012, 0.5655], ["N", 0.5025, 0.8279, 0.5674], ["N", 0.5031, 0.3394, 0.5646], ["N", 0.6734, 0.6728, 0.5637], ["N", 0.8389, 0.0043, 0.5652], ["N", 0.6673, 0.1662, 0.5664], ["N", 0.8316, 0.4965, 0.5656], ["N", 0.9993, 0.8249, 0.5638], ["N", 0.0049, 0.3351, 0.5661], ["Ga", 0.1675, 0.6671, 0.525], ["Ga", 0.3349, 0.0, 0.5248], ["Ga", 0.1681, 0.1676, 0.5252], ["Ga", 0.3338, 0.5006, 0.5252], ["Ga", 0.5006, 0.8328, 0.5262], ["Ga", 0.5012, 0.3347, 0.5248], ["Ga", 0.6679, 0.6681, 0.5245], ["Ga", 0.8328, 0.0006, 0.525], ["Ga", 0.6661, 0.1665, 0.526], ["Ga", 0.8323, 0.4992, 0.5253], ["Ga", 0.9994, 0.8308, 0.5241], ["Ga", 0.0004, 0.333, 0.5255], ["N", 0.0, 0.5, 0.5119], ["N", 0.1667, 0.8333, 0.5119], ["N", 0.0, 0.0, 0.5119], ["N", 0.1667, 0.3333, 0.5119], ["N", 0.3333, 0.6667, 0.5119], ["N", 0.3333, 0.1667, 0.5119], ["N", 0.5, 0.5, 0.5119], ["N", 0.6667, 0.8333, 0.5119], ["N", 0.5, 0.0, 0.5119], ["N", 0.6667, 0.3333, 0.5119], ["N", 0.8333, 0.6667, 0.5119], ["N", 0.8333, 0.1667, 0.5119], ["Ga", 0.0, 0.5, 0.4716], ["Ga", 0.1667, 0.8333, 0.4716], ["Ga", 0.0, 0.0, 0.4716], ["Ga", 0.1667, 0.3333, 0.4716], ["Ga", 0.3333, 0.6667, 0.4716], ["Ga", 0.3333, 0.1667, 0.4716], ["Ga", 0.5, 0.5, 0.4716], ["Ga", 0.6667, 0.8333, 0.4716], ["Ga", 0.5, 0.0, 0.4716], ["Ga", 0.6667, 0.3333, 0.4716], ["Ga", 0.8333, 0.6667, 0.4716], ["Ga", 0.8333, 0.1667, 0.4716], ["N", 0.1667, 0.6667, 0.4584], ["N", 0.3333, 1.0, 0.4584], ["N", 0.1667, 0.1667, 0.4584], ["N", 0.3333, 0.5, 0.4584], ["N", 0.5, 0.8333, 0.4584], ["N", 0.5, 0.3333, 0.4584], ["N", 0.6667, 0.6667, 0.4584], ["N", 0.8333, 1.0, 0.4584], ["N", 0.6667, 0.1667, 0.4584], ["N", 0.8333, 0.5, 0.4584], ["N", 0.0, 0.8333, 0.4584], ["N", 1.0, 0.3333, 0.4584], ["Ga", 0.1667, 0.6667, 0.418], ["Ga", 0.3333, 1.0, 0.418], ["Ga", 0.1667, 0.1667, 0.418], ["Ga", 0.3333, 0.5, 0.418], ["Ga", 0.5, 0.8333, 0.418], ["Ga", 0.5, 0.3333, 0.418], ["Ga", 0.6667, 0.6667, 0.418], ["Ga", 0.8333, 1.0, 0.418], ["Ga", 0.6667, 0.1667, 0.418], ["Ga", 0.8333, 0.5, 0.418], ["Ga", 0.0, 0.8333, 0.418], ["Ga", 1.0, 0.3333, 0.418], ["N", 0.0, 0.5, 0.4048], ["N", 0.1667, 0.8333, 0.4048], ["N", 0.0, 0.0, 0.4048], ["N", 0.1667, 0.3333, 0.4048], ["N", 0.3333, 0.6667, 0.4048], ["N", 0.3333, 0.1667, 0.4048], ["N", 0.5, 0.5, 0.4048], ["N", 0.6667, 0.8333, 0.4048], ["N", 0.5, 0.0, 0.4048], ["N", 0.6667, 0.3333, 0.4048], ["N", 0.8333, 0.6667, 0.4048], ["N", 0.8333, 0.1667, 0.4048], ["Ga", 0.0, 0.5, 0.3644], ["Ga", 0.1667, 0.8333, 0.3644], ["Ga", 0.0, 0.0, 0.3644], ["Ga", 0.1667, 0.3333, 0.3644], ["Ga", 0.3333, 0.6667, 0.3644], ["Ga", 0.3333, 0.1667, 0.3644], ["Ga", 0.5, 0.5, 0.3644], ["Ga", 0.6667, 0.8333, 0.3644], ["Ga", 0.5, 0.0, 0.3644], ["Ga", 0.6667, 0.3333, 0.3644], ["Ga", 0.8333, 0.6667, 0.3644], ["Ga", 0.8333, 0.1667, 0.3644], ["N", 0.1667, 0.6667, 0.3512], ["N", 0.3333, 1.0, 0.3512], ["N", 0.1667, 0.1667, 0.3512], ["N", 0.3333, 0.5, 0.3512], ["N", 0.5, 0.8333, 0.3512], ["N", 0.5, 0.3333, 0.3512], ["N", 0.6667, 0.6667, 0.3512], ["N", 0.8333, 1.0, 0.3512], ["N", 0.6667, 0.1667, 0.3512], ["N", 0.8333, 0.5, 0.3512], ["N", 0.0, 0.8333, 0.3512], ["N", 1.0, 0.3333, 0.3512], ["H", 0.3333, 1.0, 0.3302], ["H", 0.1667, 0.1667, 0.3302], ["H", 0.3333, 0.5, 0.3302], ["H", 0.5, 0.8333, 0.3302], ["H", 0.6667, 0.6667, 0.3302], ["H", 0.6667, 0.1667, 0.3302], ["H", 0.8333, 0.5, 0.3302], ["H", 0.0, 0.8333, 0.3302], ["H", 1.0, 0.3333, 0.3302], ["Ga", 0.0042, 0.5044, 0.9975], ["Ga", 0.174, 0.8393, 0.9983], ["Ga", 0.0062, 0.0093, 0.0005], ["Ga", 0.1642, 0.334, 0.0033], ["Ga", 0.3396, 0.6679, 0.0002], ["Ga", 0.3384, 0.1717, 0.0014], ["Ga", 0.496, 0.4949, 0.0021], ["Ga", 0.6662, 0.8333, 0.9998], ["Ga", 0.5009, 0.0008, 0.0041], ["Ga", 0.6707, 0.3371, 0.999], ["Ga", 0.8411, 0.6707, 0.0006], ["Ga", 0.8263, 0.1624, 0.0004], ["N", 0.1714, 0.6712, 0.0116], ["N", 0.3347, 0.0033, 0.014], ["N", 0.1721, 0.1708, 0.0147], ["N", 0.3318, 0.5007, 0.0148], ["N", 0.5019, 0.8346, 0.0145], ["N", 0.5064, 0.3343, 0.0143], ["N", 0.6689, 0.6647, 0.0123], ["N", 0.8342, 0.9991, 0.0129], ["N", 0.6655, 0.1705, 0.0142], ["N", 0.8378, 0.5009, 0.0127], ["N", 0.0085, 0.8427, 0.0126], ["N", 0.9932, 0.3329, 0.0129], ["Ga", 0.1671, 0.6672, 0.0526], ["Ga", 0.3326, 0.0001, 0.054], ["Ga", 0.1675, 0.1668, 0.0543], ["Ga", 0.3332, 0.5004, 0.0544], ["Ga", 0.5002, 0.8327, 0.0543], ["Ga", 0.5014, 0.3331, 0.054], ["Ga", 0.6674, 0.6664, 0.0532], ["Ga", 0.8335, 0.9998, 0.0534], ["Ga", 0.6671, 0.1684, 0.0541], ["Ga", 0.8341, 0.4994, 0.053], ["Ga", 0.002, 0.8351, 0.0532], ["Ga", 0.9982, 0.3337, 0.0533], ["N", 0.0, 0.5, 0.0668], ["N", 0.1667, 0.8333, 0.0668], ["N", 0.0, 0.0, 0.0668], ["N", 0.1667, 0.3333, 0.0668], ["N", 0.3333, 0.6667, 0.0668], ["N", 0.3333, 0.1667, 0.0668], ["N", 0.5, 0.5, 0.0668], ["N", 0.6667, 0.8333, 0.0668], ["N", 0.5, 0.0, 0.0668], ["N", 0.6667, 0.3333, 0.0668], ["N", 0.8333, 0.6667, 0.0668], ["N", 0.8333, 0.1667, 0.0668], ["Ga", 0.0, 0.5, 0.1071], ["Ga", 0.1667, 0.8333, 0.1071], ["Ga", 0.0, 0.0, 0.1071], ["Ga", 0.1667, 0.3333, 0.1071], ["Ga", 0.3333, 0.6667, 0.1071], ["Ga", 0.3333, 0.1667, 0.1071], ["Ga", 0.5, 0.5, 0.1071], ["Ga", 0.6667, 0.8333, 0.1071], ["Ga", 0.5, 0.0, 0.1071], ["Ga", 0.6667, 0.3333, 0.1071], ["Ga", 0.8333, 0.6667, 0.1071], ["Ga", 0.8333, 0.1667, 0.1071], ["N", 0.1667, 0.6667, 0.1203], ["N", 0.3333, 1.0, 0.1203], ["N", 0.1667, 0.1667, 0.1203], ["N", 0.3333, 0.5, 0.1203], ["N", 0.5, 0.8333, 0.1203], ["N", 0.5, 0.3333, 0.1203], ["N", 0.6667, 0.6667, 0.1203], ["N", 0.8333, 1.0, 0.1203], ["N", 0.6667, 0.1667, 0.1203], ["N", 0.8333, 0.5, 0.1203], ["N", 0.0, 0.8333, 0.1203], ["N", 1.0, 0.3333, 0.1203], ["Ga", 0.1667, 0.6667, 0.1607], ["Ga", 0.3333, 1.0, 0.1607], ["Ga", 0.1667, 0.1667, 0.1607], ["Ga", 0.3333, 0.5, 0.1607], ["Ga", 0.5, 0.8333, 0.1607], ["Ga", 0.5, 0.3333, 0.1607], ["Ga", 0.6667, 0.6667, 0.1607], ["Ga", 0.8333, 1.0, 0.1607], ["Ga", 0.6667, 0.1667, 0.1607], ["Ga", 0.8333, 0.5, 0.1607], ["Ga", 0.0, 0.8333, 0.1607], ["Ga", 1.0, 0.3333, 0.1607], ["N", 0.0, 0.5, 0.1739], ["N", 0.1667, 0.8333, 0.1739], ["N", 0.0, 0.0, 0.1739], ["N", 0.1667, 0.3333, 0.1739], ["N", 0.3333, 0.6667, 0.1739], ["N", 0.3333, 0.1667, 0.1739], ["N", 0.5, 0.5, 0.1739], ["N", 0.6667, 0.8333, 0.1739], ["N", 0.5, 0.0, 0.1739], ["N", 0.6667, 0.3333, 0.1739], ["N", 0.8333, 0.6667, 0.1739], ["N", 0.8333, 0.1667, 0.1739], ["Ga", 0.0, 0.5, 0.2143], ["Ga", 0.1667, 0.8333, 0.2143], ["Ga", 0.0, 0.0, 0.2143], ["Ga", 0.1667, 0.3333, 0.2143], ["Ga", 0.3333, 0.6667, 0.2143], ["Ga", 0.3333, 0.1667, 0.2143], ["Ga", 0.5, 0.5, 0.2143], ["Ga", 0.6667, 0.8333, 0.2143], ["Ga", 0.5, 0.0, 0.2143], ["Ga", 0.6667, 0.3333, 0.2143], ["Ga", 0.8333, 0.6667, 0.2143], ["Ga", 0.8333, 0.1667, 0.2143], ["N", 0.1667, 0.6667, 0.2275], ["N", 0.3333, 1.0, 0.2275], ["N", 0.1667, 0.1667, 0.2275], ["N", 0.3333, 0.5, 0.2275], ["N", 0.5, 0.8333, 0.2275], ["N", 0.5, 0.3333, 0.2275], ["N", 0.6667, 0.6667, 0.2275], ["N", 0.8333, 1.0, 0.2275], ["N", 0.6667, 0.1667, 0.2275], ["N", 0.8333, 0.5, 0.2275], ["N", 0.0, 0.8333, 0.2275], ["N", 1.0, 0.3333, 0.2275], ["H", 0.3333, 1.0, 0.2485], ["H", 0.1667, 0.1667, 0.2485], ["H", 0.3333, 0.5, 0.2485], ["H", 0.5, 0.8333, 0.2485], ["H", 0.6667, 0.6667, 0.2485], ["H", 0.6667, 0.1667, 0.2485], ["H", 0.8333, 0.5, 0.2485], ["H", 0.0, 0.8333, 0.2485], ["H", 1.0, 0.3333, 0.2485], ["Y", 0.7675, 0.559, 0.8238], ["B", 0.878, 0.7493, 0.6966], ["O", 0.7542, 0.7631, 0.8876], ["Y", 0.2948, 0.2234, 0.7129], ["O", 0.4886, 0.9684, 0.6175], ["O", 0.7901, 0.779, 0.7093], ["B", 0.7574, 0.8022, 0.7357], ["B", 0.4983, 0.2926, 0.6253], ["O", 0.2417, 0.5882, 0.6192], ["O", 0.5012, 0.9934, 0.964], ["O", 0.2879, 0.991, 0.8975], ["O", 0.9858, 0.9191, 0.6135], ["O", 0.6344, 0.7899, 0.7411], ["Y", 0.1391, 0.49, 0.7313], ["B", 0.6878, 0.9127, 0.8152], ["O", 0.3797, 0.6587, 0.9634], ["B", 0.5438, 0.4393, 0.6678], ["Y", 0.2927, 0.4586, 0.9314], ["O", 0.8022, 0.6715, 0.9266], ["O", 0.2458, 0.8887, 0.9608], ["O", 0.6353, 0.168, 0.9305], ["B", 0.0247, 0.8673, 0.8163], ["B", 0.9022, 0.6542, 0.9406], ["O", 0.458, 0.3383, 0.6472], ["O", 0.2707, 0.2575, 0.7603], ["O", 0.946, 0.4867, 0.7284], ["O", 0.7699, 0.8906, 0.8293], ["O", 0.7041, 0.4828, 0.8692], ["O", 0.3009, 0.8391, 0.6735], ["O", 0.5472, 0.5266, 0.8227], ["O", 0.9692, 0.138, 0.8654], ["O", 0.6357, 0.8033, 0.9631], ["O", 0.4152, 0.1685, 0.7518], ["O", 0.1343, 0.2101, 0.9248], ["B", 0.9633, 0.6093, 0.7216], ["O", 0.1154, 0.0464, 0.6973], ["B", 0.1194, 0.5888, 0.6298], ["O", 0.8528, 0.3563, 0.6679], ["O", 0.0187, 0.8592, 0.7885], ["O", 0.6799, 0.3585, 0.9607], ["B", 0.3231, 0.444, 0.6821], ["O", 0.2947, 0.1219, 0.7958], ["B", 0.0637, 0.565, 0.9357], ["O", 0.2272, 0.3812, 0.7026], ["Y", 0.5845, 0.5344, 0.8993], ["O", 0.1774, 0.8771, 0.6146], ["O", 0.8364, 0.1892, 0.6168], ["Y", 0.3898, 0.0136, 0.649], ["B", 0.4018, 0.031, 0.7489], ["O", 0.9595, 0.827, 0.6745], ["O", 0.447, 0.4445, 0.6876], ["O", 0.3815, 0.8766, 0.9236], ["O", 0.1074, 0.0055, 0.8273], ["O", 0.1346, 0.312, 0.9659], ["B", 0.2615, 0.4566, 0.8694], ["O", 0.1532, 0.9974, 0.6513], ["O", 0.755, 0.1149, 0.9649], ["B", 0.4922, 0.5734, 0.8061], ["B", 0.8709, 0.361, 0.8475], ["B", 0.8882, 0.7764, 0.7749], ["O", 0.8815, 0.6249, 0.7004], ["O", 0.6541, 0.5718, 0.6555], ["B", 0.759, 0.2221, 0.6685], ["O", 0.984, 0.6177, 0.9254], ["O", 0.4374, 0.4329, 0.9667], ["B", 0.5141, 0.7083, 0.9513], ["B", 0.7437, 0.4045, 0.8841], ["O", 0.7942, 0.1217, 0.664], ["B", 0.038, 0.2659, 0.8547], ["B", 0.3305, 0.182, 0.7704], ["B", 0.6731, 0.3058, 0.9348], ["O", 0.1155, 0.3441, 0.7644], ["O", 0.2625, 0.9342, 0.7449], ["B", 0.8764, 0.9418, 0.624], ["O", 0.2163, 0.623, 0.6969], ["B", 0.1043, 0.9293, 0.6267], ["O", 0.93, 0.0596, 0.6386], ["B", 0.6574, 0.5951, 0.6271], ["B", 0.2548, 0.4713, 0.6318], ["B", 0.1747, 0.109, 0.8074], ["B", 0.5583, 0.244, 0.6837], ["B", 0.1949, 0.79, 0.7431], ["O", 0.3029, 0.4949, 0.6577], ["O", 0.7993, 0.6474, 0.7832], ["O", 0.0374, 0.0575, 0.9629], ["O", 0.0551, 0.5115, 0.9608], ["Y", 0.8463, 0.5302, 0.655], ["O", 0.9482, 0.7705, 0.8354], ["O", 0.6006, 0.9276, 0.8014], ["O", 0.7448, 0.8624, 0.6155], ["O", 0.2079, 0.3546, 0.617], ["Y", 0.1816, 0.0384, 0.9274], ["O", 0.1216, 0.1908, 0.7995], ["B", 0.0922, 0.1906, 0.9515], ["O", 0.185, 0.3361, 0.8555], ["O", 0.5065, 0.0089, 0.7504], ["Y", 0.4865, 0.8136, 0.7634], ["O", 0.8657, 0.8485, 0.7546], ["O", 0.2298, 0.7595, 0.886], ["O", 0.7894, 0.6342, 0.6163], ["O", 0.4226, 0.1635, 0.6901], ["O", 0.4251, 0.337, 0.924], ["O", 0.6361, 0.3466, 0.6175], ["O", 0.0621, 0.7372, 0.7322], ["O", 0.3531, 0.1844, 0.9627], ["B", 0.848, 0.7808, 0.9074], ["Y", 0.9261, 0.9351, 0.862], ["B", 0.2029, 0.6278, 0.8902], ["O", 0.9762, 0.3334, 0.8432], ["B", 0.2991, 0.8786, 0.9014], ["O", 0.6291, 0.3872, 0.682], ["O", 0.391, 0.1732, 0.6134], ["O", 0.9992, 0.5336, 0.615], ["O", 0.5391, 0.5647, 0.6133], ["O", 0.1095, 0.633, 0.6551], ["B", 0.0739, 0.9619, 0.676], ["B", 0.6395, 0.0928, 0.9523], ["B", 0.2192, 0.7024, 0.6766], ["O", 0.9265, 0.6833, 0.9674], ["O", 0.252, 0.7119, 0.7518], ["O", 0.4358, 0.6207, 0.7903], ["O", 0.1593, 0.5608, 0.9165], ["O", 0.9807, 0.891, 0.907], ["O", 0.6163, 0.1669, 0.6737], ["O", 0.2185, 0.5562, 0.8697], ["B", 0.8513, 0.1259, 0.6393], ["O", 0.5078, 0.6438, 0.9272], ["O", 0.3702, 0.4798, 0.8857], ["B", 0.4167, 0.3183, 0.9514], ["B", 0.1629, 0.2691, 0.7752], ["B", 0.3707, 0.9165, 0.9492], ["O", 0.8209, 0.4036, 0.8272], ["O", 0.6979, 0.3902, 0.912], ["O", 0.8235, 0.3511, 0.8754]]}, "structure_after_r2scan": {"lattice_angstrom": [[9.567, 5.524, 0.0], [-9.567, 5.524, 0.0], [0.0, 0.0, 48.482]], "sites_fractional": [["Ga", 0.0003, 0.502, 0.5795], ["Ga", 0.1701, 0.8364, 0.5771], ["Ga", 0.0012, 0.9923, 0.5745], ["Ga", 0.1706, 0.3332, 0.5795], ["Ga", 0.3303, 0.6621, 0.5791], ["Ga", 0.3411, 0.1658, 0.577], ["Ga", 0.5056, 0.5077, 0.577], ["Ga", 0.6743, 0.834, 0.5794], ["Ga", 0.5002, 0.996, 0.5815], ["Ga", 0.6632, 0.3308, 0.58], ["Ga", 0.8281, 0.6615, 0.5793], ["Ga", 0.8357, 0.1677, 0.5798], ["N", 0.1686, 0.6679, 0.566], ["N", 0.3369, 0.9984, 0.5642], ["N", 0.1692, 0.1642, 0.5664], ["N", 0.3343, 0.5005, 0.5653], ["N", 0.5022, 0.8272, 0.5672], ["N", 0.5023, 0.3382, 0.5647], ["N", 0.6725, 0.6714, 0.5637], ["N", 0.8387, 0.0038, 0.565], ["N", 0.6667, 0.1655, 0.5668], ["N", 0.8321, 0.4962, 0.5664], ["N", 0.9977, 0.8237, 0.5641], ["N", 0.0041, 0.3363, 0.5668], ["Ga", 0.1671, 0.6667, 0.5253], ["Ga", 0.3346, 0.9997, 0.5248], ["Ga", 0.1679, 0.1674, 0.5252], ["Ga", 0.3338, 0.5006, 0.5252], ["Ga", 0.5004, 0.8326, 0.5262], ["Ga", 0.5011, 0.3345, 0.5249], ["Ga", 0.668, 0.668, 0.5246], ["Ga", 0.8329, 0.0007, 0.5249], ["Ga", 0.666, 0.1663, 0.5262], ["Ga", 0.8327, 0.4992, 0.5258], ["Ga", 0.9991, 0.8305, 0.5244], ["Ga", 0.0003, 0.3337, 0.526], ["N", 0.0, 0.5, 0.5119], ["N", 0.1667, 0.8333, 0.5119], ["N", 0.0, 0.0, 0.5119], ["N", 0.1667, 0.3333, 0.5119], ["N", 0.3333, 0.6667, 0.5119], ["N", 0.3333, 0.1667, 0.5119], ["N", 0.5, 0.5, 0.5119], ["N", 0.6667, 0.8333, 0.5119], ["N", 0.5, 0.0, 0.5119], ["N", 0.6667, 0.3333, 0.5119], ["N", 0.8333, 0.6667, 0.5119], ["N", 0.8333, 0.1667, 0.5119], ["Ga", 0.0, 0.5, 0.4716], ["Ga", 0.1667, 0.8333, 0.4716], ["Ga", 0.0, 0.0, 0.4716], ["Ga", 0.1667, 0.3333, 0.4716], ["Ga", 0.3333, 0.6667, 0.4716], ["Ga", 0.3333, 0.1667, 0.4716], ["Ga", 0.5, 0.5, 0.4716], ["Ga", 0.6667, 0.8333, 0.4716], ["Ga", 0.5, 0.0, 0.4716], ["Ga", 0.6667, 0.3333, 0.4716], ["Ga", 0.8333, 0.6667, 0.4716], ["Ga", 0.8333, 0.1667, 0.4716], ["N", 0.1667, 0.6667, 0.4584], ["N", 0.3333, 1.0, 0.4584], ["N", 0.1667, 0.1667, 0.4584], ["N", 0.3333, 0.5, 0.4584], ["N", 0.5, 0.8333, 0.4584], ["N", 0.5, 0.3333, 0.4584], ["N", 0.6667, 0.6667, 0.4584], ["N", 0.8333, 1.0, 0.4584], ["N", 0.6667, 0.1667, 0.4584], ["N", 0.8333, 0.5, 0.4584], ["N", 0.0, 0.8333, 0.4584], ["N", 1.0, 0.3333, 0.4584], ["Ga", 0.1667, 0.6667, 0.418], ["Ga", 0.3333, 1.0, 0.418], ["Ga", 0.1667, 0.1667, 0.418], ["Ga", 0.3333, 0.5, 0.418], ["Ga", 0.5, 0.8333, 0.418], ["Ga", 0.5, 0.3333, 0.418], ["Ga", 0.6667, 0.6667, 0.418], ["Ga", 0.8333, 1.0, 0.418], ["Ga", 0.6667, 0.1667, 0.418], ["Ga", 0.8333, 0.5, 0.418], ["Ga", 0.0, 0.8333, 0.418], ["Ga", 1.0, 0.3333, 0.418], ["N", 0.0, 0.5, 0.4048], ["N", 0.1667, 0.8333, 0.4048], ["N", 0.0, 0.0, 0.4048], ["N", 0.1667, 0.3333, 0.4048], ["N", 0.3333, 0.6667, 0.4048], ["N", 0.3333, 0.1667, 0.4048], ["N", 0.5, 0.5, 0.4048], ["N", 0.6667, 0.8333, 0.4048], ["N", 0.5, 0.0, 0.4048], ["N", 0.6667, 0.3333, 0.4048], ["N", 0.8333, 0.6667, 0.4048], ["N", 0.8333, 0.1667, 0.4048], ["Ga", 0.0, 0.5, 0.3644], ["Ga", 0.1667, 0.8333, 0.3644], ["Ga", 0.0, 0.0, 0.3644], ["Ga", 0.1667, 0.3333, 0.3644], ["Ga", 0.3333, 0.6667, 0.3644], ["Ga", 0.3333, 0.1667, 0.3644], ["Ga", 0.5, 0.5, 0.3644], ["Ga", 0.6667, 0.8333, 0.3644], ["Ga", 0.5, 0.0, 0.3644], ["Ga", 0.6667, 0.3333, 0.3644], ["Ga", 0.8333, 0.6667, 0.3644], ["Ga", 0.8333, 0.1667, 0.3644], ["N", 0.1667, 0.6667, 0.3512], ["N", 0.3333, 1.0, 0.3512], ["N", 0.1667, 0.1667, 0.3512], ["N", 0.3333, 0.5, 0.3512], ["N", 0.5, 0.8333, 0.3512], ["N", 0.5, 0.3333, 0.3512], ["N", 0.6667, 0.6667, 0.3512], ["N", 0.8333, 1.0, 0.3512], ["N", 0.6667, 0.1667, 0.3512], ["N", 0.8333, 0.5, 0.3512], ["N", 0.0, 0.8333, 0.3512], ["N", 1.0, 0.3333, 0.3512], ["H", 0.3333, 1.0, 0.3302], ["H", 0.1667, 0.1667, 0.3302], ["H", 0.3333, 0.5, 0.3302], ["H", 0.5, 0.8333, 0.3302], ["H", 0.6667, 0.6667, 0.3302], ["H", 0.6667, 0.1667, 0.3302], ["H", 0.8333, 0.5, 0.3302], ["H", 0.0, 0.8333, 0.3302], ["H", 1.0, 0.3333, 0.3302], ["Ga", 0.0012, 0.5025, 0.9978], ["Ga", 0.1744, 0.8379, 0.9989], ["Ga", 0.0034, 0.0078, 0.9985], ["Ga", 0.1625, 0.3323, 0.0046], ["Ga", 0.335, 0.6678, 0.0012], ["Ga", 0.335, 0.1695, 0.001], ["Ga", 0.493, 0.4928, 0.0005], ["Ga", 0.6611, 0.83, 0.9989], ["Ga", 0.4982, 0.0003, 0.0032], ["Ga", 0.6665, 0.3372, 0.9981], ["Ga", 0.8362, 0.6707, 0.9999], ["Ga", 0.822, 0.1606, 1.0], ["N", 0.1665, 0.6676, 0.0126], ["N", 0.334, 0.0036, 0.0142], ["N", 0.1673, 0.1666, 0.0145], ["N", 0.3312, 0.5002, 0.0147], ["N", 0.4999, 0.8352, 0.0144], ["N", 0.5029, 0.3336, 0.0139], ["N", 0.6642, 0.6632, 0.0122], ["N", 0.8312, 0.9969, 0.012], ["N", 0.6627, 0.1706, 0.0137], ["N", 0.8349, 0.5015, 0.0119], ["N", 0.0064, 0.8411, 0.0117], ["N", 0.9899, 0.3311, 0.013], ["Ga", 0.1662, 0.6667, 0.053], ["Ga", 0.3329, 0.0005, 0.054], ["Ga", 0.1666, 0.1656, 0.0542], ["Ga", 0.3338, 0.5006, 0.0543], ["Ga", 0.5003, 0.8333, 0.0541], ["Ga", 0.501, 0.3332, 0.0536], ["Ga", 0.6664, 0.666, 0.0529], ["Ga", 0.8332, 0.9992, 0.0528], ["Ga", 0.6664, 0.1683, 0.0537], ["Ga", 0.8334, 0.4995, 0.0526], ["Ga", 0.0016, 0.8353, 0.0527], ["Ga", 0.9972, 0.3334, 0.0534], ["N", 0.0, 0.5, 0.0668], ["N", 0.1667, 0.8333, 0.0668], ["N", 0.0, 0.0, 0.0668], ["N", 0.1667, 0.3333, 0.0668], ["N", 0.3333, 0.6667, 0.0668], ["N", 0.3333, 0.1667, 0.0668], ["N", 0.5, 0.5, 0.0668], ["N", 0.6667, 0.8333, 0.0668], ["N", 0.5, 0.0, 0.0668], ["N", 0.6667, 0.3333, 0.0668], ["N", 0.8333, 0.6667, 0.0668], ["N", 0.8333, 0.1667, 0.0668], ["Ga", 0.0, 0.5, 0.1071], ["Ga", 0.1667, 0.8333, 0.1071], ["Ga", 0.0, 0.0, 0.1071], ["Ga", 0.1667, 0.3333, 0.1071], ["Ga", 0.3333, 0.6667, 0.1071], ["Ga", 0.3333, 0.1667, 0.1071], ["Ga", 0.5, 0.5, 0.1071], ["Ga", 0.6667, 0.8333, 0.1071], ["Ga", 0.5, 0.0, 0.1071], ["Ga", 0.6667, 0.3333, 0.1071], ["Ga", 0.8333, 0.6667, 0.1071], ["Ga", 0.8333, 0.1667, 0.1071], ["N", 0.1667, 0.6667, 0.1203], ["N", 0.3333, 1.0, 0.1203], ["N", 0.1667, 0.1667, 0.1203], ["N", 0.3333, 0.5, 0.1203], ["N", 0.5, 0.8333, 0.1203], ["N", 0.5, 0.3333, 0.1203], ["N", 0.6667, 0.6667, 0.1203], ["N", 0.8333, 1.0, 0.1203], ["N", 0.6667, 0.1667, 0.1203], ["N", 0.8333, 0.5, 0.1203], ["N", 0.0, 0.8333, 0.1203], ["N", 1.0, 0.3333, 0.1203], ["Ga", 0.1667, 0.6667, 0.1607], ["Ga", 0.3333, 1.0, 0.1607], ["Ga", 0.1667, 0.1667, 0.1607], ["Ga", 0.3333, 0.5, 0.1607], ["Ga", 0.5, 0.8333, 0.1607], ["Ga", 0.5, 0.3333, 0.1607], ["Ga", 0.6667, 0.6667, 0.1607], ["Ga", 0.8333, 1.0, 0.1607], ["Ga", 0.6667, 0.1667, 0.1607], ["Ga", 0.8333, 0.5, 0.1607], ["Ga", 0.0, 0.8333, 0.1607], ["Ga", 1.0, 0.3333, 0.1607], ["N", 0.0, 0.5, 0.1739], ["N", 0.1667, 0.8333, 0.1739], ["N", 0.0, 0.0, 0.1739], ["N", 0.1667, 0.3333, 0.1739], ["N", 0.3333, 0.6667, 0.1739], ["N", 0.3333, 0.1667, 0.1739], ["N", 0.5, 0.5, 0.1739], ["N", 0.6667, 0.8333, 0.1739], ["N", 0.5, 0.0, 0.1739], ["N", 0.6667, 0.3333, 0.1739], ["N", 0.8333, 0.6667, 0.1739], ["N", 0.8333, 0.1667, 0.1739], ["Ga", 0.0, 0.5, 0.2143], ["Ga", 0.1667, 0.8333, 0.2143], ["Ga", 0.0, 0.0, 0.2143], ["Ga", 0.1667, 0.3333, 0.2143], ["Ga", 0.3333, 0.6667, 0.2143], ["Ga", 0.3333, 0.1667, 0.2143], ["Ga", 0.5, 0.5, 0.2143], ["Ga", 0.6667, 0.8333, 0.2143], ["Ga", 0.5, 0.0, 0.2143], ["Ga", 0.6667, 0.3333, 0.2143], ["Ga", 0.8333, 0.6667, 0.2143], ["Ga", 0.8333, 0.1667, 0.2143], ["N", 0.1667, 0.6667, 0.2275], ["N", 0.3333, 1.0, 0.2275], ["N", 0.1667, 0.1667, 0.2275], ["N", 0.3333, 0.5, 0.2275], ["N", 0.5, 0.8333, 0.2275], ["N", 0.5, 0.3333, 0.2275], ["N", 0.6667, 0.6667, 0.2275], ["N", 0.8333, 1.0, 0.2275], ["N", 0.6667, 0.1667, 0.2275], ["N", 0.8333, 0.5, 0.2275], ["N", 0.0, 0.8333, 0.2275], ["N", 1.0, 0.3333, 0.2275], ["H", 0.3333, 1.0, 0.2485], ["H", 0.1667, 0.1667, 0.2485], ["H", 0.3333, 0.5, 0.2485], ["H", 0.5, 0.8333, 0.2485], ["H", 0.6667, 0.6667, 0.2485], ["H", 0.6667, 0.1667, 0.2485], ["H", 0.8333, 0.5, 0.2485], ["H", 0.0, 0.8333, 0.2485], ["H", 1.0, 0.3333, 0.2485], ["Y", 0.6591, 0.4987, 0.8183], ["B", 0.867, 0.7509, 0.6942], ["O", 0.682, 0.731, 0.885], ["Y", 0.2772, 0.2139, 0.7144], ["O", 0.4821, 0.9618, 0.6172], ["O", 0.7999, 0.809, 0.7049], ["B", 0.7074, 0.7778, 0.727], ["B", 0.4931, 0.2864, 0.6256], ["O", 0.2394, 0.5801, 0.6193], ["O", 0.4966, 0.9952, 0.963], ["O", 0.2418, 0.9893, 0.8996], ["O", 0.9879, 0.9225, 0.6136], ["O", 0.5843, 0.7662, 0.7226], ["Y", 0.1054, 0.4565, 0.7305], ["B", 0.5665, 0.8503, 0.8053], ["O", 0.3623, 0.6608, 0.964], ["B", 0.5327, 0.4297, 0.6683], ["Y", 0.2537, 0.467, 0.9328], ["O", 0.7656, 0.6588, 0.9215], ["O", 0.2399, 0.8645, 0.9628], ["O", 0.6324, 0.1693, 0.9296], ["B", 0.9068, 0.8158, 0.8137], ["B", 0.864, 0.6497, 0.938], ["O", 0.4498, 0.3308, 0.6472], ["O", 0.1892, 0.2049, 0.76], ["O", 0.9285, 0.4731, 0.7178], ["O", 0.6391, 0.8768, 0.8269], ["O", 0.6123, 0.4361, 0.8665], ["O", 0.3033, 0.823, 0.6727], ["O", 0.4485, 0.4756, 0.8015], ["O", 0.9005, 0.1154, 0.8639], ["O", 0.619, 0.7933, 0.9625], ["O", 0.338, 0.1181, 0.7556], ["O", 0.0665, 0.2267, 0.9242], ["B", 0.9203, 0.5876, 0.7198], ["O", 0.1073, 0.0325, 0.6979], ["B", 0.1222, 0.58, 0.6328], ["O", 0.83, 0.3356, 0.6633], ["O", 0.9209, 0.8084, 0.7864], ["O", 0.6677, 0.3565, 0.9597], ["B", 0.3112, 0.4318, 0.6819], ["O", 0.1957, 0.067, 0.7972], ["B", 0.0371, 0.568, 0.9354], ["O", 0.207, 0.3631, 0.7007], ["Y", 0.5272, 0.5102, 0.9003], ["O", 0.173, 0.8708, 0.615], ["O", 0.8406, 0.1784, 0.617], ["Y", 0.383, 0.0017, 0.6495], ["B", 0.3215, 0.9801, 0.751], ["O", 0.9629, 0.8163, 0.6729], ["O", 0.4346, 0.4329, 0.6882], ["O", 0.37, 0.8978, 0.9218], ["O", 0.9934, 0.9509, 0.8257], ["O", 0.1348, 0.3154, 0.9675], ["B", 0.2025, 0.4471, 0.871], ["O", 0.1545, 0.9951, 0.6515], ["O", 0.75, 0.1139, 0.9644], ["B", 0.3985, 0.5076, 0.7812], ["B", 0.8056, 0.3402, 0.8463], ["B", 0.8012, 0.7104, 0.771], ["O", 0.8456, 0.6167, 0.6993], ["O", 0.6436, 0.5629, 0.6559], ["B", 0.736, 0.203, 0.6668], ["O", 0.9454, 0.6049, 0.925], ["O", 0.4385, 0.438, 0.9646], ["B", 0.4936, 0.7043, 0.9512], ["B", 0.6688, 0.3741, 0.8822], ["O", 0.7664, 0.099, 0.663], ["B", 0.9732, 0.2493, 0.8562], ["B", 0.2417, 0.1268, 0.7721], ["B", 0.6484, 0.2991, 0.934], ["O", 0.028, 0.2864, 0.7596], ["O", 0.1853, 0.8798, 0.7565], ["B", 0.8746, 0.9374, 0.6248], ["O", 0.2542, 0.6347, 0.7027], ["B", 0.1038, 0.9273, 0.627], ["O", 0.9217, 0.0467, 0.6419], ["B", 0.6503, 0.5895, 0.6276], ["B", 0.2552, 0.4652, 0.6314], ["B", 0.0711, 0.0531, 0.8061], ["B", 0.5418, 0.2327, 0.6847], ["B", 0.1163, 0.7394, 0.75], ["O", 0.2987, 0.4881, 0.6576], ["O", 0.7326, 0.5764, 0.7779], ["O", 0.0223, 0.0628, 0.9603], ["O", 0.0393, 0.514, 0.9601], ["Y", 0.8343, 0.5192, 0.6556], ["O", 0.8086, 0.7228, 0.8309], ["O", 0.4938, 0.8202, 0.7841], ["O", 0.7456, 0.8613, 0.6149], ["O", 0.2109, 0.3495, 0.6165], ["Y", 0.111, 0.0575, 0.9147], ["O", 0.0204, 0.1333, 0.7959], ["B", 0.0634, 0.1983, 0.9514], ["O", 0.1184, 0.3176, 0.8604], ["O", 0.4218, 0.9646, 0.7408], ["Y", 0.412, 0.7648, 0.7408], ["O", 0.7606, 0.7754, 0.7524], ["O", 0.2128, 0.772, 0.8851], ["O", 0.7836, 0.6307, 0.617], ["O", 0.407, 0.1559, 0.6914], ["O", 0.3489, 0.3154, 0.9241], ["O", 0.6317, 0.344, 0.6177], ["O", 0.9874, 0.6967, 0.7379], ["O", 0.3395, 0.183, 0.9632], ["B", 0.7911, 0.7634, 0.9024], ["Y", 0.8022, 0.9034, 0.8559], ["B", 0.1738, 0.637, 0.889], ["O", 0.9175, 0.3202, 0.8434], ["B", 0.2727, 0.8881, 0.9021], ["O", 0.6165, 0.3758, 0.6822], ["O", 0.389, 0.1663, 0.6133], ["O", 0.005, 0.5429, 0.6175], ["O", 0.534, 0.5611, 0.6133], ["O", 0.1183, 0.6017, 0.6601], ["B", 0.0724, 0.9535, 0.6759], ["B", 0.6349, 0.0939, 0.9516], ["B", 0.2333, 0.6888, 0.6796], ["O", 0.8865, 0.693, 0.964], ["O", 0.1727, 0.657, 0.7532], ["O", 0.344, 0.5341, 0.7608], ["O", 0.1369, 0.576, 0.9159], ["O", 0.9142, 0.8853, 0.8994], ["O", 0.596, 0.1526, 0.6741], ["O", 0.169, 0.553, 0.8684], ["B", 0.8412, 0.1112, 0.6402], ["O", 0.4759, 0.6407, 0.9265], ["O", 0.3156, 0.4737, 0.8865], ["B", 0.3811, 0.3098, 0.9512], ["B", 0.073, 0.2123, 0.772], ["B", 0.3614, 0.9177, 0.949], ["O", 0.752, 0.3765, 0.8254], ["O", 0.6366, 0.3691, 0.911], ["O", 0.7553, 0.3285, 0.8737]]}, "definitions": "The barrier for holes is the channel's valence edge less the insulator's, and that for electrons is the insulator's conduction edge less the channel's. By our own rule, the glass's valence edge passes over one filled level for every 20 anions, which in oxides usually puts it 0.2 to 0.7 eV under the highest, and with nitrogen can put it further. Its conduction edge passes over up to as many empty levels that are spread over fewer than ten atoms.", "run_times": ["r²SCAN and HSE06 on the channel's crystal (4 atoms): 11 s on 16 vCPUs (Intel Xeon).", "melt, quench and vibrations of the glass with PET-MAD, 6 runs (125 atoms): 1,165 to 4,901 s each on 4 vCPUs (AMD EPYC, Intel Xeon).", "r²SCAN relaxation of the glass in the DFT code, 6 runs (125 atoms): 415 to 744 s each on 16 vCPUs (AMD EPYC, Intel Xeon).", "levels of the glass in the DFT code, once with HSE06 and twice with dielectric-dependent PBE0, 6 runs (125 atoms): 225 to 675 s each on 16 vCPUs (AMD EPYC, Intel Xeon).", "melt and quench of the insulator on the channel with PET-MAD, 10 runs (302 atoms): 1,506 to 2,390 s each on 16 vCPUs (AMD EPYC).", "r²SCAN relaxation of the stack in the DFT code, 10 runs (392 atoms): 441 to 1,393 s each on 16 vCPUs (AMD EPYC, Intel Xeon)."]}